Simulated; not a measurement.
{"formula": "C15H12N2O2", "space_group": "P2_1", "property": "orbital make-up of the electronic states", "method": {"name": "r²SCAN+rVV10, with Löwdin's projections of the states", "program": "our DFT code", "known_error": "In our tests on 61 crystals, our DFT code and VASP agreed within 0.05 eV on a centre and 1 point on a share nine times in ten, but another choice of orbitals often changes a share by 10 to 60% of itself, and typically moves a centre by 0.1 eV, or by 0.3 for an early metal's d and 0.7 for a metal's p."}, "notes": ["Our DFT code projects the states on free atoms' orbitals, made orthogonal by Löwdin's method, and our own script averages over energy, so counts and shares are approximate.", "A shell's centre is the mean energy of the middle 80% of its filled states, over all its element's atoms, and its marks are the means around their 10% and 90% points. Its count includes its share of the bonds, so a formally empty shell has one too.", "Energies are from the valence-band top, and states are counted down to −12 eV. A shell may have gaps between its marks, so its centre is a mean and needn't be a level. Weight in a distant band can pull a mark far out, and the centre too.", "The shares of the highest filled and the lowest empty state are means over any states that are degenerate with them. Those within 0.3 eV can differ, since a flatter band nearby can outweigh that state.", "The rest of the states lies in shells that aren't named, such as most elements' outer s, or in no orbital, as between the atoms.", "The remaining notes are on the crystal's structure and ground state.", "In a crystal of molecules, the gap in r²SCAN+rVV10 was typically 35 to 45% narrower than by G₀W₀ in our tests."], "caution": "Some of these results are doubtful; see the notes after them.", "values": {"filled_shells": {"C 2p": {"electrons_per_atom": 2.8, "centre_eV": -5.21, "lower_mark_eV": -9.8, "upper_mark_eV": -1.3}, "H 1s": {"electrons_per_atom": 0.7, "centre_eV": -6.06, "lower_mark_eV": -10.3, "upper_mark_eV": -3.3}, "O 2p": {"electrons_per_atom": 4.4, "centre_eV": -4.18, "lower_mark_eV": -8.0, "upper_mark_eV": -1.5}, "N 2p": {"electrons_per_atom": 3.2, "centre_eV": -5.29, "lower_mark_eV": -11.0, "upper_mark_eV": -1.3}}, "shares_within_0.3_eV_of_the_valence_band_top_percent": {"C 2p": 80, "N 2p": 13, "O 2p": 6, "the rest": 1}, "shares_within_0.3_eV_of_the_conduction_band_bottom_percent": {"C 2p": 82, "N 2p": 10, "O 2p": 3, "H 1s": 1, "the rest": 4}, "shares_of_the_highest_filled_state_percent": {"C 2p": 82, "N 2p": 11, "O 2p": 6, "the rest": 1}, "shares_of_the_lowest_empty_state_percent": {"C 2p": 82, "N 2p": 10, "O 2p": 2, "H 1s": 1, "the rest": 5}}, "structure": {"cell": {"a": 3.726, "b": 14.109, "c": 10.9, "beta": 96.38}, "sites": [["C", "2a", 0.0249, 0, 0.0039], ["C", "2a", 0.0587, 0.1931, 0.6419], ["C", "2a", 0.0618, 0.2809, 0.585], ["C", "2a", 0.0682, 0.0877, 0.9467], ["C", "2a", 0.098, 0.9166, 0.9464], ["C", "2a", 0.18, 0.0931, 0.8307], ["C", "2a", 0.2043, 0.183, 0.765], ["C", "2a", 0.2117, 0.359, 0.6493], ["C", "2a", 0.2251, 0.9214, 0.8305], ["C", "2a", 0.3545, 0.2618, 0.8295], ["C", "2a", 0.3605, 0.3492, 0.7713], ["C", "2a", 0.3455, 0.8556, 0.7472], ["C", "2a", 0.3738, 0.7544, 0.7633], ["C", "2a", 0.4495, 0.1121, 0.3258], ["C", "2a", 0.4447, 0.9109, 0.6494], ["H", "2a", -0.0017, 0.6523, 0.0078], ["H", "2a", 0.055, 0.7876, 0.51], ["H", "2a", 0.0757, 0.4987, 0.9066], ["H", "2a", 0.0658, 0.6328, 0.4072], ["H", "2a", 0.0599, 0.8479, 0.987], ["H", "2a", 0.2122, 0.4276, 0.6041], ["H", "2a", 0.2547, 0.0938, 0.2471], ["H", "2a", 0.2931, 0.5783, 0.6854], ["H", "2a", 0.3552, 0.0904, 0.4126], ["H", "2a", 0.4699, 0.2534, 0.9248], ["H", "2a", 0.4858, 0.4092, 0.8213], ["H", "2a", 0.4457, 0.3861, 0.4323], ["O", "2a", 0.2889, 0.7096, 0.8515], ["O", "2a", 0.4915, 0.2128, 0.3338], ["N", "2a", 0.2599, 0.0094, 0.776], ["N", "2a", 0.3946, 0.0029, 0.6648]], "relaxed_in": "r²SCAN+rVV10", "starting_structure": "a measured one from the Crystallography Open Database"}, "ground_state": {"method": "r²SCAN+rVV10", "program": "our DFT code", "energy_above_hull_meV_per_atom": 225, "magnetic_order": "none"}, "notes_on_the_results": {"notes": ["What a shell has below the lowest energy that is counted, as in the 2s bands of N, O and F, is left out, so its count can be short. That limit may run through a band here, so the marks and centres of H 1s and N 2p may depend on it.", "The remaining notes are on the crystal's structure and ground state.", "Its volume ends 6% smaller than in the measured structure from which it began. The calculation leaves out thermal and zero-point expansion."]}, "run_times": {"this_property": ["Our DFT code, r²SCAN+rVV10 single point with density of states (62 atoms, 63 k-points, 300-point k-mesh for the density of states): 2.8 min on 16 vCPUs (AMD EPYC)."]}}